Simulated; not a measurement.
{"formula": "LaOF", "space_group": "Pnma", "property": "spin–orbit splittings at the band edges", "method": {"name": "r²SCAN with spin–orbit coupling", "program": "dft", "known_error": "In our tests on 11 semiconductors with no atom heavier than tellurium, r²SCAN's split-off energies were typically 5% under the measured ones (in Carrier and Wei, arXiv:cond-mat/0403409), while its gaps are usually too narrow, and its spin splittings have had only one test against measurement (Sakano et al., arXiv:1205.3005)."}, "notes": ["The bands, and so the gap, were made self-consistent with spin–orbit coupling, with no atom moved.", "The crystal has an inversion, which with time reversal keeps every level twofold, so no band's spins are split.", "Coordinates of k are in the reciprocal axes of the conventional cell.", "The remaining notes are on the crystal's structure and ground state.", "The gap in r²SCAN is typically 20 to 30% too narrow, by our tests."], "caution": "The crystal's structure or ground state is in some doubt; see the notes after the results.", "values": {"r²SCAN_gap_without_the_coupling_eV": 5.17, "r²SCAN_gap_with_the_coupling_eV": 5.16, "valence_top_at": "near k = (0.25, 0.42, 0)", "conduction_bottom_at": "zone-boundary point k = (0, 0.5, 0.5)", "valence_spin_splitting_meV": 0, "valence_spin_splitting_coefficient_α_eV_Å": 0, "conduction_spin_splitting_meV": 0, "conduction_spin_splitting_coefficient_α_eV_Å": 0}, "structure": {"cell": {"a": 8.123, "b": 4.049, "c": 5.787}, "sites": [["La", "4c", 0.1276, 0.25, 0.2152], ["O", "4c", 0.3633, 0.25, 0.4867], ["F", "4c", 0.3922, 0.25, 0.987]], "relaxed_in": "r²SCAN", "starting_structure": "a calculated one from the Open Quantum Materials Database"}, "ground_state": {"method": "r²SCAN", "program": "dft", "energy_above_hull_meV_per_atom": 16, "magnetic_order": "none"}, "notes_on_the_results": {"notes": ["Without the coupling, neither edge is a threefold level that lies clear of the other bands, so no split-off energy is given.", "The remaining notes are on the crystal's structure and ground state.", "The crystal lies 16 meV per atom above another structure of this formula, one from the Materials Project in space group P4/nmm."]}, "run_times": {"this_property": ["r²SCAN+SOC single point with band energies (12 atoms, 48 k-points, with a search for the band edges over many further k-points): 12 s on 16 vCPUs (AMD EPYC)."]}}